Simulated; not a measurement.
{"formula": "TiMoSb4", "space_group": "Cm", "property": "orbital make-up of the electronic states", "method": {"name": "r²SCAN, with Löwdin's projections of the states", "program": "our DFT code", "known_error": "In our tests on 61 crystals, our DFT code and VASP agreed within 0.05 eV on a centre and 1 point on a share nine times in ten, but another choice of orbitals often changes a share by 10 to 60% of itself, and typically moves a centre by 0.1 eV, or by 0.3 for an early metal's d and 0.7 for a metal's p."}, "notes": ["Our DFT code projects the states on free atoms' orbitals, made orthogonal by Löwdin's method, and our own script averages over energy, so counts and shares are approximate.", "A shell's centre is the mean energy of the middle 80% of its filled states, over all its element's atoms, and its marks are the means around their 10% and 90% points. Its count includes its share of the bonds, so a formally empty shell has one too.", "Energies are from the Fermi level, and states are counted down to −17 eV. A shell may have gaps between its marks, so its centre is a mean and needn't be a level. Weight in a distant band can pull a mark far out, and the centre too.", "Densities of states are of both spins, and are converged to about 5%, except beside narrow peaks and in dips. Those at the Fermi level are averaged over about 0.1 eV, so beside a steep edge they take in its tail.", "The rest of the states lies in shells that aren't named, such as most elements' outer s, or in no orbital, as between the atoms. Most metals' empty p shells aren't projected on, so their neighbours' counts and shares take in part of that weight.", "These states are calculated without spin–orbit coupling, which would split Sb 5p."], "caution": "The crystal's structure or ground state is in some doubt; see the notes after the results.", "structure": {"cell": {"a": 10.189, "b": 3.626, "c": 8.271, "beta": 120.09}, "sites": [["Ti", "2a", 0, 0, 0], ["Mo", "2a", 0.3032, 0, 0.382], ["Sb", "2a", 0.2996, 0, 0.7254], ["Sb", "2a", 0.5571, 0, 0.3005], ["Sb", "2a", 0.7505, 0, 0.088], ["Sb", "2a", 0.9981, 0, 0.65]], "relaxed_in": "r²SCAN", "starting_structure": "a calculated one from the Alexandria database"}, "values": {"filled_shells": {"Ti 3d": {"electrons_per_atom": 3.0, "centre_eV": -1.65, "lower_mark_eV": -5.3, "upper_mark_eV": -0.5}, "Mo 4d": {"electrons_per_atom": 5.5, "centre_eV": -2.48, "lower_mark_eV": -6.0, "upper_mark_eV": -0.9}, "Sb 5s": {"electrons_per_atom": 1.6, "centre_eV": -9.59, "lower_mark_eV": -11.9, "upper_mark_eV": -4.7}, "Sb 5p": {"electrons_per_atom": 3.3, "centre_eV": -3.39, "lower_mark_eV": -7.4, "upper_mark_eV": -1.1}}, "states_at_the_fermi_level_per_eV_per_atom": 0.13, "mean_states_per_eV_per_atom_in_ranges_from_the_fermi_level": {"−1.5 to 0 eV": 0.59, "−0.3 to 0 eV": 0.2, "0 to 0.3 eV": 0.3, "0 to 1.5 eV": 0.65}, "shares_at_the_fermi_level_percent": {"Ti 3d": 41, "Sb 5p": 28, "Mo 4d": 25, "Sb 5s": 3, "the rest": 3}, "states_at_the_fermi_level_per_eV_per_atom_of_its_element": {"Ti 3d": 0.32, "Mo 4d": 0.2, "Sb 5s": 0.006, "Sb 5p": 0.055}}, "ground_state": {"method": "r²SCAN", "program": "our DFT code", "energy_above_hull_meV_per_atom": 0, "magnetic_order": "none"}, "notes_on_the_results": {"notes": ["Within 1.5 eV of the Fermi level the density of states, per eV and atom and averaged over about 0.1 eV, is highest (0.91) at +1.15 eV. Within 1.5 eV of the Fermi level it is lowest (0.13) at the Fermi level.", "The remaining notes are on the crystal's structure and ground state.", "The ground state's bands, in r²SCAN, touch or overlap only slightly, and that functional can close a real gap."]}, "run_times": {"this_property": ["Our DFT code, r²SCAN single point with density of states (6 atoms, 11×11×11 k-mesh, 20×20×20 k-mesh for the density of states): 2.5 min on 16 vCPUs (AMD EPYC)."]}}